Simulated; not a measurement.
{"formula": "CaSb2O4", "space_group": "C2/m", "property": "Seebeck coefficient against doping and temperature", "of": {"carriers": "holes"}, "method": {"name": "Boltzmann equation at a constant relaxation time, on HSE06's bands with spin–orbit coupling, as our own script fitted them to its levels and r²SCAN's", "program": "The DFT code and BoltzTraP2 26.3.1", "known_error": "In our only tests with gaps over 1 eV in r²SCAN, on three oxides and TiCoSb, whose gaps reach 2.2 eV, it fell short of all 14 measured coefficients, typically by a third. Our checks add no k-points between the lines that a note describes, so a value can occasionally be off by several times what they show, above all where many bands cross near an edge, as in a supercell."}, "notes": ["Each mass is that of one parabolic band with as many holes and the same conductivity or Seebeck coefficient.", "The values without an axis are for grains of all orientations side by side. In so low a symmetry the axes are the conductivity's principal ones, which are found anew at each doping and temperature.", "While one sign of carrier conducts, the coefficient depends on how the relaxation time changes with energy, and not on its length. The second set of values has scattering in proportion to the density of states, which in doped crystals missed measurements by more, nearly always falling short, and sometimes had the wrong sign.", "Doping only moves the Fermi level in the static crystal's bands, which is crude at 10²¹ per cm³. Phonon drag and polarons are left out, and whether the crystal can be so doped or so heated isn't calculated.", "The remaining notes are on the crystal's structure and ground state.", "The gap in r²SCAN+rVV10 is typically 20 to 30% too narrow, by our tests."], "caution": "Some of these results are doubtful; see the notes after them.", "structure": {"cell": {"a": 18.975, "b": 4.083, "c": 5.958, "beta": 96.84}, "sites": [["Ca", "4i", 0.2413, 0, 0.2537], ["Sb", "4i", 0.0986, 0, 0.8411], ["Sb", "4i", 0.4127, 0, 0.708], ["O", "4i", 0.1007, 0, 0.1866], ["O", "4i", 0.2, 0, 0.8623], ["O", "4i", 0.3137, 0, 0.5929], ["O", "4i", 0.4046, 0, 0.0474]], "relaxed_in": "r²SCAN+rVV10", "starting_structure": "a guess, made by putting other elements into another crystal's structure, and relaxing or resizing it with learned potentials"}, "values": {"net_doping_per_cm3": [1e+18, 1e+19, 1e+20, 1e+21], "seebeck_coefficient_microvolt_per_K": {"300 K": [566, 368, 175, 46], "600 K": [643, 445, 250, 96], "900 K": [699, 500, 305, 136]}, "seebeck_coefficient_with_scattering_by_density_of_states_microvolt_per_K": {"300 K": [538, 340, 150, 14], "600 K": [608, 410, 214, 34], "900 K": [647, 448, 251, 63]}, "seebeck_coefficient_by_axis_microvolt_per_K": {"best conducting": {"300 K": [564, 366, 173, 39], "600 K": [637, 439, 243, 87], "900 K": [690, 492, 296, 128]}, "second": {"300 K": [577, 380, 188, 59], "600 K": [666, 468, 273, 111], "900 K": [722, 524, 328, 149]}, "third": {"300 K": [550, 351, 148, null], "600 K": [619, 421, 227, 106], "900 K": [687, 489, 296, 144]}}, "conductivity_over_relaxation_time_1e18_per_ohm_m_s": {"300 K": [0.022, 0.22, 2.2, 19], "600 K": [0.021, 0.21, 2.1, 18], "900 K": [0.019, 0.19, 1.9, 16]}, "conductivity_over_relaxation_time_by_axis_1e18_per_ohm_m_s": {"best conducting": {"300 K": [0.047, 0.47, 4.6, 35], "600 K": [0.043, 0.43, 4.2, 34], "900 K": [0.037, 0.37, 3.7, 30]}, "second": {"300 K": [0.014, 0.14, 1.5, 18], "600 K": [0.015, 0.15, 1.6, 17], "900 K": [0.016, 0.16, 1.6, 16]}, "third": {"300 K": [0.0057, 0.057, 0.53, null], "600 K": [0.0044, 0.044, 0.41, 3.1], "900 K": [0.0037, 0.037, 0.35, 2.9]}}, "fermi_level_below_the_valence_band_top_eV": {"300 K": [-0.11, -0.05, 0.02, 0.21], "600 K": [-0.27, -0.15, -0.02, 0.19], "900 K": [-0.45, -0.27, -0.09, 0.15]}, "conductivity_mass_in_electron_masses": {"300 K": [1.3, 1.3, 1.3, 1.5], "600 K": [1.3, 1.3, 1.4, 1.6], "900 K": [1.5, 1.5, 1.5, 1.7]}, "seebeck_mass_in_electron_masses": {"300 K": [1.7, 1.7, 1.7, 1.6], "600 K": [1.6, 1.6, 1.6, 1.7], "900 K": [1.6, 1.6, 1.6, 1.8]}, "highest_power_factor_over_relaxation_time_1e10_W_per_m_K2_s": {"300 K": 6.8, "600 K": 17, "900 K": 30}, "doping_at_that_power_factor_per_cm3": {"300 K": 1e+20, "600 K": 1e+21, "900 K": 1e+21}, "seebeck_coefficient_at_that_power_factor_microvolt_per_K": {"300 K": 157, "600 K": 96, "900 K": 136}, "with_a_coefficient_of_at_least_100_microvolt_per_K": {"highest_power_factor_over_relaxation_time_1e10_W_per_m_K2_s": {"600 K": 16}, "doping_at_that_power_factor_per_cm3": {"600 K": 9e+20}, "seebeck_coefficient_at_that_power_factor_microvolt_per_K": {"600 K": 100}}, "gap_of_these_bands_eV": 3.66}, "ground_state": {"method": "r²SCAN+rVV10", "program": "dft", "energy_above_hull_meV_per_atom": 16, "magnetic_order": "none"}, "notes_on_the_results": {"notes": ["The bands are r²SCAN's, corrected by a fit to HSE06's own levels at 39 k-points. Near the edges the fit misses a point that is left out of it by about 6 meV, on average.", "The bands have a gap of 3.66 eV, against a gap of 3.06 eV in r²SCAN with spin–orbit coupling.", "Within 0.3 eV of their top, the valence bands have maxima at the zone-boundary point k = (1, 0, 0) (one valley), at Γ (one valley, 0.17 eV lower) and at a point near k = (0.99, 0.34, −0.5) (2 valleys, 0.29 eV lower). Here k is in the reciprocal axes of the conventional cell. Valleys with a barrier of under 15 meV between them count as one. Where two bands cross, the interpolation can make the crossing look like a valley.", "The sums count the calculated bands' states within 1.2 eV of the band edges, with BoltzTraP2's limit on the Fermi function's argument (fd._FD_XMAX) set to 60. For the second set, our script finds the mean squared velocity at each energy in bins of 0.005 meV, on up to eight randomly shifted k-meshes.", "BoltzTraP2 interpolated the bands from 622 k-points that symmetry leaves distinct, and misses further points near the edges by about 1 meV. The crystal's lattice planes lie up to 9.4 Å apart, so each k-point near a band edge was put on a line of 16 across the zone, at right angles to those planes. As a check, the sums were repeated with lines of half as many, and with a Fourier series that is smoother from one line to the next, each time with other random shifts. That changes the given tables of Seebeck coefficients and conductivities by 5% or less, with a coefficient's size taken as at least 86 μV/K and at most 500. Any that it changes by over 5%, or doesn't give, is null, as is an axis's coefficient wherever its conductivity is. So is any mass or power factor that rests on one, or itself changes by over 10%, or whose best doping isn't settled.", "The highest power factor is sought among the dopings of 10¹⁷ to 10²¹ per cm³ that give the coefficient the carriers' own sign, and leave the Fermi level within 0.5 eV of the gap. At 600 and 900 K it is still rising at one of those limits. At 600 K its coefficient is under 100 μV/K in size, so the carriers' own conduction of heat would leave a poor thermoelectric.", "The remaining notes are on the crystal's structure and ground state.", "Learned potentials relaxed some other structures of this formula and put them higher, and DFT didn't calculate them, so one may still be lower."]}, "run_times": {"this_property": ["r²SCAN single point (14 atoms, 48 k-points): 12 s on 4 vCPUs (AMD EPYC).", "r²SCAN single point (14 atoms, 200 k-points): 8 s on 16 vCPUs (AMD EPYC).", "r²SCAN single point with band energies (14 atoms, 48 k-points, bands at 94 k-points): 10 s on 16 vCPUs (AMD EPYC).", "r²SCAN single point with band energies, 2 runs (14 atoms, 48 k-points): 16 s (bands at 35 k-points) and 18 s (bands at 45 k-points) on 4 vCPUs (AMD EPYC).", "r²SCAN+SOC single point with band energies, 6 runs (14 atoms, 48 k-points): from 8 s (bands at 3 k-points) to 35 s (bands at 9 k-points) on 16 vCPUs, summing to 2.5 min.", "Gaussian-process model of a hybrid's correction to the bands, 3 runs: 1 s each on 4 vCPUs (AMD EPYC), summing to 3 s.", "HSE06+SOC single point with band energies, 2 runs (14 atoms, 25 k-points, light settings): 85 s (bands at 12 k-points) and 2.3 min (bands at 18 k-points) on 16 vCPUs.", "r²SCAN+SOC single point with band energies, 4 runs (14 atoms, 48 k-points, bands at 98 k-points): 68 to 88 s each on 16 vCPUs (Intel Xeon), summing to 5.0 min.", "BoltzTraP2, band interpolation and Boltzmann transport, 3 runs (14 atoms, 8 bands): from 13 s (316 irreducible k-points) to 20 s (622 irreducible k-points) on 4 vCPUs (AMD EPYC), summing to 51 s.", "BoltzTraP2, band interpolation and search for valleys (14 atoms, 8 bands, 236 irreducible k-points): 4 s on 4 vCPUs (AMD EPYC).", "Together these used 3.2 vCPU-hours."]}}